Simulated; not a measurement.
{"formula": "TiRhIrIn", "space_group": "F-43m", "property": "Mössbauer parameters", "of": {"nucleus": "193Ir"}, "method": {"name": "r²SCAN", "program": "dft", "known_error": "In our tests its isomer shifts missed 7 measured ones by 0.12 mm/s on average, of a range of 2.5, but none was in an alloy."}, "notes": ["The parameters are for atoms at rest. They are calculated with harder PAW data than usual. Velocities are for the γ ray of 73 keV.", "The hyperfine field rests on the calculated magnetic order, leaves out its orbital and dipolar parts, which can be as large, and isn't given as a value. It has hardly been tested at this nucleus, and may be several times off.", "The isomer shift is against Ir metal, from the density at the nucleus by a straight line that is fitted to the measured shifts of 7 sites. So few sites make the known error itself unsure, and five of them are complex ions, which we calculated in salts of our own choice.", "The values leave out spin–orbit coupling.", "The remaining notes are on the crystal's structure and ground state.", "The magnetic orders were compared without spin–orbit coupling, which is strong on Rh, and can change which is lowest."], "caution": "The crystal's structure or ground state is in some doubt; see the notes after the results.", "structure": {"cell": {"a": 6.31}, "sites": [["Ti", "4a", 0, 0, 0], ["Rh", "4c", 0.25, 0.25, 0.25], ["Ir", "4d", 0.75, 0.75, 0.75], ["In", "4b", 0.5, 0.5, 0.5]], "relaxed_in": "r²SCAN", "starting_structure": "a calculated one from the Alexandria database"}, "values": {"sites": {"Ir": {"isomer_shift_mm_per_s": 0.06, "quadrupole_splitting_mm_per_s": 0, "contact_hyperfine_field_T": null}}}, "ground_state": {"method": "r²SCAN", "program": "dft", "energy_above_hull_meV_per_atom": 70, "magnetic_order": "ferromagnetic"}, "notes_on_the_results": {"notes": ["At Ir the calculation gives a contact hyperfine field of +144.2 T, counted as positive along the crystal's net spin moment.", "By Löwdin's projections, Ir's d orbitals hold 8.12 electrons. These counts move charge from anions to cations, so they compare only between sites with like neighbours, and to about 0.03 electron.", "The remaining notes are on the crystal's structure and ground state.", "DFT often gives a metal weak moments that the real one lacks, so this one's may not be real."]}, "run_times": {"this_property": ["r²SCAN single point with electric field gradients (4 atoms, 25×25×25 k-mesh, spin-polarised, 800 eV cutoff): 2.0 min on 16 vCPUs (Intel Xeon).", "r²SCAN single point with electric field gradients (4 atoms, 18×18×18 k-mesh, spin-polarised, 800 eV cutoff): 2.3 min on 4 vCPUs (Intel Xeon).", "r²SCAN single point (4 atoms, 3,456 k-points, spin-polarised): 72 s on 4 vCPUs (Intel Xeon).", "Together these used 46 vCPU-minutes."]}}